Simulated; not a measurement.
{"formula": "Li3SnSiO4(BO3)", "space_group": "P2_1/m", "property": "refractive index and optical absorption", "method": {"name": "r²SCAN by independent particles, moved to HSE06's gap, without excitons, local fields, phonons or spin–orbit coupling", "program": "dft", "known_error": "In our tests on 54 crystals with direct gaps over 1.2 eV, it missed the refractive index measured below the gap by 3% on average, while Abbe numbers were about a quarter too high, and absorption near the edge was often only half the measured."}, "notes": ["The remaining notes are on the crystal's structure and ground state.", "The gap in r²SCAN is typically 20 to 30% too narrow, by our tests."], "structure": {"cell": {"a": 5.112, "b": 6.495, "c": 8.403, "beta": 96.23}, "sites": [["Li", "2e", 0.2184, 0.25, 0.0993], ["Li", "4f", 0.2736, 0.5162, 0.7515], ["Sn", "2e", 0.7925, 0.25, 0.68], ["Si", "2e", 0.2625, 0.25, 0.4197], ["B", "2e", 0.6839, 0.25, 0.9678], ["O", "2e", 0.1434, 0.25, 0.5896], ["O", "2e", 0.4977, 0.25, 0.8306], ["O", "2e", 0.5836, 0.25, 0.4588], ["O", "2e", 0.6097, 0.25, 0.1162], ["O", "2e", 0.9407, 0.25, 0.9272], ["O", "4f", 0.1622, 0.0597, 0.3027]], "relaxed_in": "r²SCAN", "starting_structure": "a calculated one from the Alexandria database"}, "values": {"refractive_index_at_long_wavelengths": 1.65, "electronic_permittivity": 2.71, "refractive_index_at_589_nm": 1.66, "refractive_index_at_589_nm_by_polarisation": {"along b": 1.64, "at 24° from a": 1.65, "at 17° from c": 1.7}, "birefringence_at_long_wavelengths": 0.056, "birefringence_at_589_nm": 0.058, "abbe_number": 61, "onset_of_direct_absorption_at_1_per_μm_eV": 6.14, "onset_above_band_gap_eV": 0.53, "onset_of_direct_absorption_at_10_per_μm_eV": 7.06, "direct_absorption_at_589_nm_per_μm": 0, "efficiency_of_an_ideal_solar_cell_0.5_μm_thick_by_direct_absorption_percent": 0.0}, "ground_state": {"method": "r²SCAN", "program": "dft", "energy_above_hull_meV_per_atom": 69, "magnetic_order": "none"}, "notes_on_the_results": {"notes": ["Every transition is moved up by 1.12 eV, which makes the least direct gap 5.64 eV, as in HSE06. The band gap in HSE06 is 5.61 eV, and without phonons nothing is absorbed between the two.", "The transition across r²SCAN's least direct gap, at Γ, is forbidden or nearly so: its Kane energy 2|p|²/m is under 0.01 eV. The first transition at that point whose mean Kane energy is 1 eV or more lies 1.21 eV higher.", "Direct absorption that is under 1 per μm, but can still matter in a thick piece, begins at the least direct gap of 5.64 eV.", "Some polarisation reaches 1 per μm at 6.10 eV, and at 6.46 eV all of them do, a spread of 0.36 eV. The first polarisation lies at 24° from a and the last along b, 90° apart.", "Up to 13 eV, the mean ε₂, smoothed by 0.1 eV, has peaks of 1.6 at 8.7 eV and 3.3 at 10.4 eV.", "The onsets share the error of HSE06's gap. In our tests on crystals other than halides to which it gave 4 to 6 eV, HSE06 missed 14 measured band gaps by 0.4 eV on average, nearly always too narrow, and 28 edges of absorption by as much, either way."]}, "run_times": {"this_property": ["HSE06 single point with band energies (26 atoms, 24 k-points, bands at 5 k-points): 24 s on 16 vCPUs (Intel Xeon).", "r²SCAN single point with independent-particle optics (26 atoms, 72 k-points, 36-point k-mesh for the optics, 138 bands, k·p interpolation between the k-points): 1.9 min on 4 vCPUs (Intel Xeon).", "r²SCAN single point with independent-particle optics (26 atoms, 72 k-points, 1 k-point for the optics, 44 empty bands): 38 s on 4 vCPUs (Intel Xeon).", "Together these used 17 vCPU-minutes."]}}